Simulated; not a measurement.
{"formula": "BaWO4", "space_group": "I4_1/a", "property": "the elastic constants, and the bulk, shear and Young's moduli, in a hybrid", "method": {"name": "small strains in a hybrid, starting from the crystal as relaxed in r²SCANh", "program": "dft", "run_in": "r²SCANh", "as_run": ["The DFT code strained the relaxed crystal in r²SCANh. Its stresses are corrected for a coarse k-mesh by runs of r²SCAN."], "in_general": "The crystal is strained slightly along each independent direction, in the hybrid that relaxed it and its own magnetic order. Each cell's atoms are relaxed on a coarse k-mesh, and r²SCAN's change of stress on a fine one corrects for that, except in a magnetic or correlated insulator, or where a strain nearly closes r²SCAN's gap. The moduli are Hill's means at 0 K. The DFT code relaxes the crystal and each strained cell's atoms, and gives the stresses. Our own scripts combine them and fit the constants."}, "notes": ["The DFT code strained the relaxed crystal in r²SCANh. Its stresses are corrected for a coarse k-mesh by runs of r²SCAN."], "structure": {"origin_choice": 2, "cell": {"a": 5.642, "c": 12.654}, "sites": [["Ba", "4a", 0, 0.25, 0.125], ["W", "4b", 0, 0.25, 0.625], ["O", "16f", 0.1245, 0.0202, 0.7034]], "relaxed_in": "r²SCANh", "starting_structure": "a calculated one from the Materials Project"}, "values": {"bulk_modulus_in_GPa": 63, "shear_modulus_in_GPa": 27, "Young's_modulus_in_GPa": 70}, "notes_on_the_results": {"notes": ["Elastic constants in GPa (atoms relaxed under strains of about 1%, x along a and y in the plane of a and b): C₁₁ = 100, C₁₂ = 57.3, C₁₃ = 43.6, C₃₃ = 86.0, C₄₄ = 28.9, C₆₆ = 36.4, C₁₆ = −11.4.", "A polycrystal, by Hill's mean: bulk modulus 63.3 GPa, shear modulus 26.8 GPa, Young's modulus 70.4 GPa, Poisson's ratio 0.31.", "Held at the hybrid's lattice and not its own, and with its atoms relaxed, r²SCAN gives a bulk modulus of 64.3 GPa and a shear modulus of 26.4 GPa."]}, "run_times": {"this_calculation": ["r²SCAN relaxation in a fixed cell for the elastic constants, 5 runs (12 atoms, 5×5×5 k-mesh): from 13 s (4 steps) to 63 s (5 steps) on 16 vCPUs, summing to 2.4 min.", "r²SCANh relaxation in a fixed cell for the elastic constants, 4 runs (12 atoms, 16 k-points): from 46 s (3 steps) to 2.1 min (4 steps) on 16 vCPUs, summing to 6.0 min.", "r²SCAN single point for the elastic constants, 8 runs (12 atoms): from 3 s (16 k-points) to 19 s (5×5×5 k-mesh) on 4 vCPUs, summing to 74 s.", "Together these used 2.3 vCPU-hours."]}}